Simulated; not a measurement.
{"formula": "FeS2", "space_group": "Pa-3", "property": "relaxed structure and ground state", "method": {"name": "PBEsol", "program": "dft", "in_general": "The crystal is relaxed with density functional theory in a plane-wave PAW code, using PBEsol, a GGA functional, with spin. DFT starts from a learned potential's guess (PET-MAD or PET-OMat) where that lies near the starting structure, and from the starting structure too where the guess goes far. A few collinear magnetic orders are tried wherever a moment survives, and the relaxation keeps the starting symmetry unless such an order lowers it. All this is at 0 K, for perfectly ordered crystals, without zero-point energy, spin–orbit coupling, a Hubbard U or long-range dispersion forces."}, "values": {"volume_Å3_per_atom": 12.57, "density_g_per_cm3": 5.28, "formation_energy_eV_per_atom": -0.708, "band_gap_eV": 0.24, "least_direct_gap_eV": 0.31, "magnetic_order": "none"}, "structure": {"cell": {"a": 5.323}, "sites": [["Fe", "4a", 0, 0, 0], ["S", "8c", 0.3817, 0.3817, 0.3817]], "relaxed_in": "PBEsol", "starting_structure": "a measured one from the Crystallography Open Database", "before_relaxation": {"space_group": "Pa-3", "cell": {"a": 5.418}, "sites": [["Fe", "4a", 0, 0, 0], ["S", "8c", 0.3848, 0.3848, 0.3848]]}}, "measured": ["Measured at 295 K: a = 5.418 Å (Zuñiga-Puelles et al., Dalton Transactions, 2019; COD 7700358). The relaxed volume is 5.2% smaller. In the measured cell, the relaxed fractional coordinates put every atom within 0.03 Å of its measured place."], "notes_on_the_results": {"notes": ["Relaxed FeS₂: space group Pa-3, 12 atoms in the primitive cell, 12.57 Å³ per atom, 5.28 g/cm³", "Neighbours: Fe has 6 S at 2.22 Å [FeS₆ octahedron, angles 85 to 95°]. S has 1 S at 2.18 Å and 3 Fe at 2.22 Å. The shortest Fe–Fe distance is 3.76 Å.", "Formation energy: −0.708 eV per atom, from hcp Fe (space group P6_3/mmc, antiferromagnetic in PBEsol, unlike the real metal; PBEsol puts this form 37 meV per atom lower than bcc Fe) and orthorhombic S₈ (space group Fddd).", "Magnetism: no moments. No lower state came from starting with parallel or opposed spins.", "Band gap (PBEsol): 0.24 eV, indirect, from a point near k = (0.43, 0, 0) to Γ. The least direct gap is 0.31 eV, at Γ. Here k is in the reciprocal axes of the conventional cell."]}, "run_times": {"this_calculation": ["PBEsol single point, 8 runs (12 atoms): from 4 s (54 k-points, spin-polarised) to 32 s (256 k-points, spin-polarised, light settings) on 4 vCPUs (Intel Xeon), summing to 82 s.", "PBEsol single point, 4 runs (spin-polarised, light settings): from 14 s (12 atoms, 250 k-points) to 3.1 min (24 atoms, 128 k-points) on 16 vCPUs (Intel Xeon), summing to 5.5 min.", "PBEsol relaxation (12 atoms, 128 k-points, 4 steps): 26 s on 4 vCPUs (Intel Xeon).", "PBEsol single point with band energies, 2 runs (12 atoms, 128 k-points): 7 s (bands at 28 k-points) and 9 s (bands at 59 k-points) on 4 vCPUs (Intel Xeon).", "Together these used 96 vCPU-minutes."]}}